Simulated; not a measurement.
{"formula": "BaSrSb", "space_group": "F-43m", "property": "relaxed structure and formation energy", "method": {"name": "r²SCAN+rVV10", "program": "dft"}, "notes": ["A learned potential took the relaxation's first steps, and DFT finished it. No distortion of lower symmetry was looked for, except any that an order of spins or orbitals brings, so the crystal may be unstable against one.", "The values with spin–orbit coupling rest on a further run, with no atom moved. All the others leave it out.", "The hull is built from a list of measured and predicted phases of these elements, in the same method. Most of those were relaxed by a learned potential and then loosely by DFT, which in a few left the potential's cell as it was.", "The states at the Fermi level are averaged over about 0.1 eV.", "The formation energy is relative to bcc Ba, fcc Sr (ferromagnetic in r²SCAN+rVV10, unlike the real metal; the moments lower that metal by about 8 meV per Sr atom) and rhombohedral Sb."], "structure": {"cell": {"a": 8.006}, "sites": [["Ba", "4a", 0, 0, 0], ["Sr", "4b", 0.5, 0.5, 0.5], ["Sb", "4c", 0.25, 0.25, 0.25]], "relaxed_in": "r²SCAN+rVV10", "before_relaxation": {"source": "a calculated one from the Open Quantum Materials Database", "space_group": "F-43m", "cell": {"a": 8.08}, "sites": [["Ba", "4a", 0, 0, 0], ["Sr", "4b", 0.5, 0.5, 0.5], ["Sb", "4c", 0.25, 0.25, 0.25]]}}, "values": {"formation_energy_eV_per_atom": -1.021, "energy_above_hull_meV_per_atom": 98, "cohesive_energy_eV_per_atom": 3.34, "band_gap_eV": 0.0, "states_at_fermi_level_per_eV_per_atom": 0.52, "unenhanced_sommerfeld_coefficient_mJ_per_K2_per_mol_of_atoms": 1.22, "density_g_per_cm3": 4.49, "volume_Å3_per_atom": 42.77, "magnetic_order": "none", "formation_energy_with_spin_orbit_eV_per_atom": -1.023, "band_gap_with_spin_orbit_eV": 0.0, "states_at_fermi_level_with_spin_orbit_per_eV_per_atom": 0.52, "dimensions_of_bonding": 3, "is_polar": false, "nearest_neighbours_Å": {"Ba–Sb": 3.47, "Sr–Sb": 3.47}, "neighbours": {"Ba": "4 Sb at 3.47 Å and 6 Sr at 4.00 Å", "Sr": "4 Sb at 3.47 Å and 6 Ba at 4.00 Å", "Sb": "4 Sr at 3.47 Å and 4 Ba at 3.47 Å"}, "lowest_mixture_of_other_formulas": [{"formula": "Ba5Sb3", "space_group": "P6_3/mcm", "share_of_atoms": 0.523, "formation_energy_eV_per_atom": -1.262, "structure_is_from": "the Materials Project"}, {"formula": "Sr5Sb3", "space_group": "P6_3/mcm", "share_of_atoms": 0.365, "formation_energy_eV_per_atom": -1.224, "structure_is_from": "the Materials Project"}, {"formula": "BaSr17", "space_group": "C2/m", "share_of_atoms": 0.111, "formation_energy_eV_per_atom": -0.011, "structure_is_by_analogy": true}], "energy_above_that_mixture_meV_per_atom": 88}, "notes_on_the_results": {"notes": ["The crystal lies 98 meV per atom above another structure of this formula, one from our own calculations in space group I4/mmm. That structure has a formation energy of −1.120 eV per atom and 40.3 Å³ per atom, and is listed with 6 atoms in its primitive cell. On its own mesh of k-points, that structure's gap is zero in r²SCAN+rVV10.", "No moments survive from a start with parallel spins. The first, coarse run had moments, which died in the relaxation."], "on_the_method": {"known_error": "On compounds with a large volume per atom in our tests, it missed measured formation enthalpies by 0.06 eV per atom and volumes by 1.7% on average. Its competing phases and elements may have used any of our builds. Put on one zero, their energies agreed within 0.13 meV per atom in nine of ten, but about one magnetic run in fifty ended in another state."}}, "run_times": {"relaxation_and_ground_state": ["The learned potential PET-MAD, first guess at the structure, which DFT may not use (3 atoms): 9 s on 4 vCPUs (AMD EPYC).", "r²SCAN+rVV10 single point, 3 runs (3 atoms): from 7 s (7×7×7 k-mesh, light settings) to 10 s (7×7×7 k-mesh, spin-polarised, light settings) on 4 vCPUs (Intel Xeon), summing to 27 s.", "r²SCAN+rVV10 relaxation, 2 runs (3 atoms, 7×7×7 k-mesh, spin-polarised, 4 steps): 29 s each on 4 vCPUs (Intel Xeon).", "r²SCAN+rVV10 relaxation (3 atoms, 12×12×12 k-mesh, 3 steps): 4 s on 16 vCPUs (AMD EPYC).", "r²SCAN+rVV10 single point with band energies (3 atoms, 7×7×7 k-mesh, bands at 72 k-points): 16 s on 4 vCPUs (Intel Xeon).", "r²SCAN+rVV10 single point with density of states (3 atoms, 10×10×10 k-mesh): 15 s on 4 vCPUs (Intel Xeon).", "r²SCAN+rVV10+SOC single point with density of states (3 atoms, 10×10×10 k-mesh): 6 s on 16 vCPUs (AMD EPYC).", "Together these used 11 vCPU-minutes."]}}